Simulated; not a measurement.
{"material": "amorphous Hf₅₂La₃₉Mg₉ oxynitride with 35% N", "family": "amorphous high-κ oxides", "design": {"base": "Hf", "second": "Mg", "second_percent": 9, "third": "La", "third_percent": 39, "fourth": null, "fourth_percent": 0, "nitrogen": 35}, "nominal_atomic_percent": {"Hf": 21.14, "La": 15.86, "Mg": 3.66, "N": 20.77, "O": 38.57}, "method": "One cell of this glass, which learned potentials quenched from the melt and DFT then relaxed. One cell's values scatter about the glass's. Springs kept the hot anions from pairing. So fast a quench leaves more disorder than a real glass has, and the composition may really crystallise or unmix. VASP then calculated the cells in r²SCAN+rVV10 at one k-point, without spin. A cell counts as relaxed if no force is over 0.15 eV/Å. A learned potential proposes how the ions follow a strain or a field, and directions in which it slides are pinned. That can leave one cell's modulus a fifth too high. The moduli are Voigt's averages, an upper bound. Neighbours are counted within 1.32 times the cation's usual distance to its three nearest anions, and their means are over the cations. The mean bond length averages each kind of bond's median. The formation energy is from the elements' crystals and molecules, whose runs had their own cutoff and k-meshes, with no correction. The electrons' responses are plain r²SCAN's. The spectrum is of independent electrons on a finer mesh, with the empty bands raised by HSE06's shift. Tauc's line is fitted where α is 30,000 to 200,000 per cm, and no gap is given where it ends well below the cells' lowest transitions. The index is at 633 nm, from ε∞ in a finite field, with that spectrum's dispersion.", "check_against_measurements": {"summary": "Against measurements on dense films and bulk glasses of oxides and oxynitrides, this method's mean error, and its root-mean-square error in a change, were: density 1% low and 5% (45 cases); Young's modulus 18% low and 21% (29 cases); index 1% high and 3% (34 cases); dielectric constant κ 3% low and 37% (76 cases); Tauc gap 13% low and 23% (31 cases, and 1 with no value). Over amorphous materials of all sorts, they were 1% high and 2% for 50 bond lengths, and 1% high and 13% for 53 coordination numbers. No formation energy or thermal conductivity was compared.", "properties": {"density": {"bar": "met", "least_change_taken_as_resolved": "12%"}, "Young's modulus": {"bar": "missed, with an error in a change of 21% (23% among films), against a bar of 11% and 64% for predicting no change", "least_change_taken_as_resolved": "26%"}, "refractive index": {"bar": "missed, with an error in a change of 4.1% among films, against a bar of 3.5% and 19% for predicting no change", "least_change_taken_as_resolved": "7%"}, "dielectric constant κ": {"bar": "missed, with an error in a change of 37% (45% among films), against a bar of 15% and 90% for predicting no change", "least_change_taken_as_resolved": "57%"}, "Tauc gap": {"bar": "missed, with an error in a change of 23%, against a bar of 9% and 39% for predicting no change", "least_change_taken_as_resolved": "26%"}, "mean bond length": {"bar": "missed, with an error in a change of 2.7% among films, against a bar of 2% and 22% for predicting no change", "least_change_taken_as_resolved": "4%"}, "mean coordination number": {"bar": "missed, with an error in a change of 13% (15% among films), against a bar of 10% and 69% for predicting no change", "least_change_taken_as_resolved": "17%"}}}, "known_limit": "In the comparison with measurements, five of nine films with much La or Zr had a calculated κ of 1.6 to 1.8 times the measured one, though two of LaLuO₃ had a third too little. So a rise in κ that comes from adding either may not be real.", "atoms_in_the_cell": {"Hf": 22, "La": 16, "Mg": 4, "N": 22, "O": 39}, "density_g_per_cm3": 7.787, "youngs_modulus_gpa": 100.238, "mean_coordination": 5.857, "mean_bond_length_angstrom": 2.287, "formation_energy_ev_per_atom": -2.904, "bulk_modulus_gpa": 90.842, "shear_modulus_gpa": 38.082, "failures": [], "structure_from_the_learned_potential": {"cubic_cell_side_angstrom": 11.531, "positions_angstrom": {"Hf": [[9.106, 10.256, 3.548], [3.547, 2.769, 1.757], [0.416, 9.026, 3.049], [10.086, 9.171, 8.545], [8.421, 3.912, 2.471], [3.667, 2.146, 7.157], [3.813, 9.698, 7.799], [9.114, 7.202, 2.812], [6.915, 2.968, 7.824], [2.747, 5.01, 4.274], [6.689, 1.276, 2.756], [3.431, 8.586, 4.393], [5.149, 4.235, 10.238], [2.653, 10.904, 1.433], [1.126, 4.057, 6.647], [7.08, 9.559, 9.449], [4.456, 7.191, 10.458], [10.631, 5.165, 11.189], [10.865, 9.175, 0.077], [2.256, 3.561, 9.88], [3.958, 0.474, 3.923], [6.081, 3.695, 4.905]], "La": [[1.957, 6.498, 1.276], [6.069, 9.488, 1.527], [0.039, 6.846, 5.517], [1.264, 7.025, 9.038], [10.482, 2.804, 8.821], [9.63, 3.159, 5.298], [0.974, 11.236, 5.622], [4.849, 0.878, 10.396], [4.335, 6.011, 7.282], [8.756, 0.273, 0.049], [0.09, 1.968, 1.162], [8.66, 5.996, 7.698], [7.633, 6.538, 11.093], [1.285, 11.412, 9.446], [5.266, 6.232, 2.513], [6.66, 9.208, 5.667]], "Mg": [[8.111, 3.415, 11.032], [9.592, 0.401, 6.687], [11.175, 4.823, 2.924], [7.035, 0.93, 5.68]], "N": [[7.615, 2.323, 4.169], [3.931, 3.732, 8.536], [9.011, 5.149, 0.989], [2.491, 6.964, 3.698], [2.688, 10.283, 3.482], [9.086, 9.428, 10.37], [3.784, 2.922, 11.263], [5.768, 6.064, 9.241], [8.521, 1.883, 7.408], [9.106, 4.891, 9.685], [8.559, 8.394, 4.323], [1.846, 5.895, 6.944], [3.06, 4.609, 2.358], [6.536, 2.825, 9.901], [4.882, 2.26, 3.246], [10.037, 8.968, 1.976], [2.215, 1.24, 2.127], [7.815, 11.105, 2.191], [3.446, 8.14, 9.031], [7.245, 4.505, 6.46], [4.326, 8.568, 6.225], [5.592, 2.201, 6.453]], "O": [[7.372, 7.441, 1.752], [2.939, 11.01, 10.982], [10.71, 7.446, 7.715], [3.634, 0.525, 8.448], [11.105, 1.577, 6.073], [11.348, 6.983, 3.008], [8.136, 8.586, 7.899], [1.507, 2.615, 8.046], [6.772, 11.099, 10.707], [0.263, 9.162, 9.71], [0.676, 4.583, 4.623], [5.804, 11.369, 4.416], [11.103, 11.213, 0.107], [6.134, 8.457, 10.779], [5.271, 8.479, 3.569], [5.854, 10.222, 8.019], [0.509, 4.679, 9.685], [5.773, 5.386, 0.342], [6.803, 4.772, 3.276], [0.876, 8.861, 5.042], [10.629, 4.519, 6.995], [10.227, 2.996, 2.854], [11.058, 10.78, 3.681], [1.044, 2.047, 10.525], [9.791, 2.377, 11.03], [4.658, 11.391, 1.671], [1.913, 10.215, 7.489], [4.677, 5.263, 4.908], [9.433, 5.358, 3.821], [7.539, 2.419, 1.271], [0.398, 4.462, 1.083], [2.985, 5.674, 10.529], [8.411, 11.028, 5.409], [1.253, 9.215, 1.2], [10.666, 10.889, 7.833], [4.026, 7.702, 0.894], [3.073, 0.739, 5.645], [11.282, 7.042, 11.286], [2.806, 3.405, 5.712]]}}, "structure_relaxed_by_dft": {"cubic_cell_side_angstrom": 11.525, "positions_angstrom": {"Hf": [[9.119, 10.231, 3.549], [3.551, 2.77, 1.743], [0.436, 9.007, 3.046], [10.066, 9.188, 8.533], [8.416, 3.933, 2.475], [3.656, 2.141, 7.142], [3.805, 9.693, 7.815], [9.11, 7.169, 2.774], [6.891, 2.969, 7.815], [2.733, 4.997, 4.246], [6.691, 1.282, 2.75], [3.402, 8.568, 4.424], [5.161, 4.189, 10.263], [2.649, 10.888, 1.423], [1.127, 4.058, 6.638], [7.073, 9.563, 9.478], [4.447, 7.178, 10.433], [10.636, 5.169, 11.198], [10.871, 9.151, 0.071], [2.255, 3.585, 9.866], [3.943, 0.473, 3.907], [6.068, 3.711, 4.889]], "La": [[1.95, 6.504, 1.252], [6.091, 9.48, 1.533], [11.504, 6.805, 5.482], [1.245, 7.036, 8.992], [10.487, 2.794, 8.825], [9.654, 3.173, 5.278], [0.984, 11.211, 5.624], [4.84, 0.81, 10.363], [4.365, 5.971, 7.262], [8.776, 0.259, 0.088], [0.101, 1.971, 1.163], [8.628, 5.989, 7.699], [7.621, 6.527, 11.094], [1.262, 11.421, 9.441], [5.269, 6.233, 2.52], [6.67, 9.218, 5.65]], "Mg": [[8.074, 3.376, 11.01], [9.597, 0.424, 6.68], [11.162, 4.833, 2.897], [7.048, 0.949, 5.661]], "N": [[7.614, 2.364, 4.152], [3.914, 3.741, 8.529], [9.1, 5.288, 1.114], [2.52, 6.948, 3.638], [2.68, 10.28, 3.486], [9.069, 9.385, 10.378], [3.769, 2.881, 11.229], [5.773, 6.027, 9.264], [8.526, 1.934, 7.366], [9.069, 4.883, 9.729], [8.524, 8.391, 4.296], [1.836, 5.908, 6.91], [3.023, 4.6, 2.326], [6.513, 2.757, 9.879], [4.886, 2.278, 3.238], [10.032, 8.952, 1.979], [2.232, 1.239, 2.131], [7.832, 11.112, 2.204], [3.444, 8.095, 8.995], [7.161, 4.559, 6.494], [4.349, 8.567, 6.244], [5.585, 2.19, 6.441]], "O": [[7.342, 7.451, 1.737], [2.926, 10.967, 10.966], [10.685, 7.475, 7.668], [3.573, 0.538, 8.44], [11.115, 1.574, 6.051], [11.359, 6.966, 2.968], [8.101, 8.62, 7.891], [1.485, 2.617, 8.034], [6.779, 11.068, 10.778], [0.24, 9.156, 9.688], [0.679, 4.55, 4.611], [5.81, 11.392, 4.397], [11.126, 11.2, 0.112], [6.115, 8.435, 10.761], [5.24, 8.479, 3.577], [5.793, 10.296, 8.128], [0.492, 4.697, 9.665], [5.879, 5.229, 0.391], [6.862, 4.843, 3.347], [0.918, 8.807, 5.028], [10.619, 4.532, 6.988], [10.216, 3.014, 2.836], [11.074, 10.751, 3.695], [1.013, 2.064, 10.502], [9.778, 2.39, 11.041], [4.648, 11.377, 1.662], [1.9, 10.177, 7.484], [4.668, 5.267, 4.86], [9.477, 5.375, 3.91], [7.548, 2.444, 1.278], [0.406, 4.432, 1.058], [2.979, 5.656, 10.522], [8.423, 11.028, 5.409], [1.26, 9.192, 1.202], [10.631, 10.954, 7.907], [4.053, 7.659, 0.878], [3.043, 0.772, 5.623], [11.319, 7.036, 11.275], [2.842, 3.447, 5.73]]}}, "run_times": ["melt and quench on the learned potential PET-MAD-S 1.6 (with VASP's single points, to correct its pressure), 6 runs (98 to 103 atoms): 8,818 to 9,963 s each on 4 vCPUs (AMD EPYC).", "r²SCAN+rVV10 relaxation in VASP, 6 runs (98 to 103 atoms): 581 to 7,663 s each on 16 vCPUs (AMD EPYC, Intel Xeon).", "r²SCAN response to a field in VASP, 4 runs (98 to 103 atoms): 3,011 to 3,981 s each on 16 vCPUs (AMD EPYC).", "r²SCAN+rVV10 force constants in VASP, 4 runs (98 to 103 atoms): 699 to 2,504 s each on 16 vCPUs (AMD EPYC, Intel Xeon).", "r²SCAN+rVV10 elastic constants in VASP, 6 runs (98 to 103 atoms): 1,733 to 3,106 s each on 16 vCPUs (AMD EPYC, Intel Xeon).", "HSE06 levels in VASP, 4 runs (98 to 103 atoms): 375 to 647 s each on 16 vCPUs (AMD EPYC, Intel Xeon).", "r²SCAN optical spectrum in VASP, 4 runs (98 to 103 atoms): 1,042 to 1,491 s each on 16 vCPUs (AMD EPYC, Intel Xeon)."]}